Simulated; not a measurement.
{"formula": "K4NaCuO2S", "space_group": "P4/mmm", "property": "spin–orbit splittings at the band edges", "method": {"name": "r²SCAN with spin–orbit coupling", "program": "dft", "known_error": "In our tests on 11 semiconductors with no atom heavier than tellurium, r²SCAN's split-off energies were typically 5% under the measured ones (in Carrier and Wei, arXiv:cond-mat/0403409), while its gaps are usually too narrow, and its spin splittings have had only one test against measurement (Sakano et al., arXiv:1205.3005)."}, "notes": ["The bands, and so the gap, were made self-consistent with spin–orbit coupling, with no atom moved.", "The crystal has an inversion, which with time reversal keeps every level twofold, so no band's spins are split.", "The remaining notes are on the crystal's structure and ground state.", "r²SCAN binds monovalent Cu in oxides too weakly against divalent Cu and the metal, by about 0.1 eV for each Cu atom in our test against measurement. So it makes Cu₂O unstable against CuO and Cu, though the real one is stable.", "r²SCAN+rVV10 puts Cu's and Ag's filled d levels too high, so such a compound's gap is typically 0.6 to 1.1 eV too narrow, and can close."], "values": {"r²SCAN_gap_without_the_coupling_eV": 1.55, "r²SCAN_gap_with_the_coupling_eV": 1.51, "valence_top_at": "Z", "conduction_bottom_at": "Γ", "valence_spin_splitting_meV": 0, "valence_spin_splitting_coefficient_α_eV_Å": 0, "conduction_spin_splitting_meV": 0, "conduction_spin_splitting_coefficient_α_eV_Å": 0}, "structure": {"cell": {"a": 5.275, "c": 7.992}, "sites": [["K", "4i", 0, 0.5, 0.2447], ["Na", "1a", 0, 0, 0], ["Cu", "1b", 0, 0, 0.5], ["O", "2g", 0, 0, 0.277], ["S", "1c", 0.5, 0.5, 0]], "relaxed_in": "r²SCAN+rVV10", "starting_structure": "a calculated one from the Open Quantum Materials Database"}, "ground_state": {"method": "r²SCAN+rVV10", "program": "dft", "energy_above_hull_meV_per_atom": 38, "magnetic_order": "none"}, "notes_on_the_results": {"notes": ["Without the coupling, neither edge is a threefold level that lies clear of the other bands, so no split-off energy is given."]}, "run_times": {"this_property": ["r²SCAN single point, 2 runs (9 atoms): 7 s (36 k-points) and 10 s (245 k-points) on 4 vCPUs (Intel Xeon).", "r²SCAN single point with band energies, 2 runs (9 atoms, 36 k-points): 5 s (bands at 6 k-points) and 8 s (bands at 40 k-points) on 4 vCPUs (Intel Xeon).", "r²SCAN+SOC single point with band energies (9 atoms, 36 k-points, with a search for the band edges over many further k-points): 10 s on 16 vCPUs (Intel Xeon).", "Together these used 4.7 vCPU-minutes."]}}